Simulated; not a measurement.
{"material": "amorphous Ta₄₈Ti₃₁Ni₂₁", "nominal_atomic_percent": {"Ni": 21.0, "Ta": 48.0, "Ti": 31.0}, "how_its_cells_were_made": "The learned potential PET-MAD-S 1.6 cooled 6 melts of about 100 atoms (starting temperature 2200 to 2300 K) at 17 to 55 K/ps, with its pressure corrected to DFT's, to 45% of their starting temperature, and then to 300 K in a few ps. VASP, in r²SCAN at one k-point, without spin, then relaxed each glass's atoms and volume at 0 K. So fast a quench leaves more disorder than a real glass has, and the composition may really crystallise or unmix.", "cell": "Number 4 of 6. One cell's values scatter about the glass's.", "atoms_in_the_cell": {"Ni": 21, "Ta": 48, "Ti": 31}, "structure": {"method": "A learned potential's quench, relaxed in r²SCAN by VASP.", "cubic_cell_side_angstrom": 11.778, "positions_angstrom": {"Ni": [[6.31, 7.62, 3.99], [1.55, 3.19, 4.67], [10.5, 11.63, 5.69], [10.71, 10.61, 0.6], [8.25, 9.03, 4.24], [10.99, 6.16, 10.38], [1.12, 0.87, 5.86], [11.7, 8.58, 1.8], [10.69, 10.01, 3.61], [9.25, 2.48, 1.07], [0.16, 1.14, 0.48], [5.43, 11.23, 0.22], [6.21, 2.13, 9.19], [9.35, 5.1, 2.03], [4.84, 8.3, 2.08], [8.22, 10.57, 6.16], [11.25, 3.5, 11.39], [8.32, 11.65, 0.77], [2.51, 8.97, 2.4], [7.65, 2.35, 11.25], [0.06, 4.13, 6.44]], "Ta": [[6.86, 4.01, 1.46], [8.7, 2.75, 8.96], [11.04, 8.38, 8.8], [3.44, 2.81, 9.79], [8.22, 8.82, 8.27], [1.22, 10.72, 1.4], [0.98, 8.06, 11.21], [3.5, 7.19, 4.1], [0.77, 7.33, 3.79], [8.89, 5.63, 8.61], [8.91, 2.91, 3.48], [8.22, 6.98, 6.11], [5.58, 6.81, 0.1], [6.88, 9.32, 0.05], [9.72, 11.29, 8.3], [6.2, 6.73, 8.41], [5.04, 5.46, 2.85], [6.73, 4.12, 7.23], [5.44, 6.13, 5.77], [6.68, 1.1, 2.15], [2.06, 3.04, 7.28], [5.21, 1.98, 11.73], [1.4, 6.51, 8.49], [4.0, 4.95, 8.05], [3.83, 10.71, 6.98], [4.04, 3.82, 5.23], [7.99, 7.14, 10.58], [4.17, 4.55, 0.24], [2.65, 0.39, 11.31], [4.03, 9.78, 4.44], [3.57, 6.94, 10.16], [10.38, 9.16, 5.96], [4.78, 1.81, 7.21], [4.64, 11.73, 9.57], [2.38, 9.44, 9.15], [5.43, 9.17, 9.28], [11.13, 4.92, 4.1], [1.58, 1.35, 2.91], [3.87, 11.54, 2.24], [9.33, 4.01, 6.32], [5.81, 0.05, 4.92], [0.25, 10.92, 10.15], [3.75, 7.79, 7.26], [8.47, 0.02, 4.0], [4.29, 2.61, 2.61], [6.48, 2.8, 4.6], [2.02, 5.69, 5.81], [11.04, 2.05, 4.8]], "Ti": [[0.68, 2.02, 9.95], [6.63, 11.37, 7.73], [2.11, 2.89, 0.63], [2.14, 4.71, 2.88], [3.69, 9.4, 0.03], [11.2, 4.22, 8.82], [6.4, 9.99, 2.81], [9.84, 7.36, 3.49], [9.18, 4.61, 11.35], [3.27, 0.96, 5.02], [1.51, 5.08, 10.89], [9.95, 1.0, 10.89], [2.25, 0.58, 8.37], [1.2, 10.58, 4.28], [10.55, 0.53, 2.39], [7.52, 7.07, 1.89], [11.02, 6.52, 6.44], [0.57, 10.68, 7.29], [7.73, 5.31, 4.04], [9.33, 9.88, 10.58], [8.98, 9.64, 1.94], [2.75, 6.82, 1.22], [10.04, 7.64, 0.39], [11.45, 3.13, 2.1], [11.1, 1.72, 7.56], [7.42, 0.1, 10.16], [6.39, 4.44, 10.16], [6.16, 9.0, 6.23], [11.7, 5.83, 1.43], [1.31, 8.4, 6.33], [8.35, 1.46, 6.41]]}}, "density": {"method": "The volume that VASP's r²SCAN gave after the learned potential's quench.", "known_error": "Against 31 measured amorphous metals it was 3% high on average, and its root-mean-square error in a change was 9%.", "g_per_cm3": 11.6}, "resistivity": {"method": "Calculated by the Kubo–Greenwood formula, in r²SCAN without spin, by our plane-wave PAW DFT code, at 500 eV on a shifted 3×3×3 mesh. The formula's delta function is broadened to a half-width of 0.1 eV at 1/e of its height. The conductivity is averaged over the axes. The structure is VASP's relaxed one, with no thermal motion, so the temperature enters only by the Fermi function. Spin–orbit coupling, localisation beyond the cell, and a real sample's impurities, voids and surfaces are left out.", "known_error": "It narrowly missed our bar on 93 measured amorphous metals with under 40% of Mn, Fe and Co. It was about 10% low on average, and the root-mean-square error of the logarithm was 26% (32% among films), against 53% for one constant. By a split made afterwards, the 71 that are based on transition metals give 21% against 28%, with 83% of clearly different pairs in the right order, where our bar is 85%. All ten that measure over 300 µΩ cm came out at 0.4 to 0.7 of that. Only one of the 93 held nitrogen, and none was a boride or phosphide of an early transition metal.", "cautions": ["Some of these results are doubtful; see the notes after them."], "at_300_k_microohm_cm": 168.0, "at_other_broadenings_microohm_cm": {"0.05 eV": 174.0, "0.2 eV": 155.0, "0.4 eV": 146.0}, "notes_on_the_results": {"cautions": ["In this cell, the program found no broadening at which the conductivity is level at 300 K.", "Among the checked alloys that were calculated at 100 to 200 µΩ cm, one constant did as well as this method (22%), so a small difference from another such alloy may not be real."]}}, "density_of_states": {"method": "Our sums over the same levels, in r²SCAN without spin, by our plane-wave PAW DFT code, each broadened by exp(−x²/s²) with s = 0.15 eV, and counting both spins.", "known_error": "It wasn't checked against measurements. A measured Sommerfeld coefficient is larger than the bare one, by the electrons' coupling to vibrations and spins.", "at_the_fermi_level_per_ev_and_atom": 0.94}, "run_times": ["r²SCAN ground state and Kubo–Greenwood sums in our DFT code (100 atoms): 352 s on 16 vCPUs (AMD EPYC)."]}